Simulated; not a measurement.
{"property": "core-level binding energies and their shifts (XPS)", "surface": "hydroxylated monoclinic ZrO₂(-111), with 4.5 bridging OH per nm²", "species": "Si(nPr)(OMe)3 (trimethoxy(propyl)silane), adsorbed whole. 3 of its O are each bonded to 1 Zr of the surface; its Si is bonded to 1 O of the surface. It accepts 2 hydrogen bonds. Within the slab 1 Zr–O bond opened and 1 Zr–O bond formed.", "structure_from": "r²SCAN+rVV10 in our DFT code relaxed it, after a search with a learned potential. It's the lowest structure found in which the adsorbate stays whole, and its reactions, which may lead lower, weren't searched for. In that functional it lies at -2.30 eV from the clean slab and the free adsorbate.", "series": ["Core levels after adsorption of Si(nPr)(OMe)3 on hydroxylated crystalline oxides, changing the oxide"], "slab": "The slab was cut from the bulk crystal, with 3 trilayers, of which the lowest is held. Water was split on it, at places that were sought with the learned potential PET-MAD and ranked in r²SCAN+rVV10. Its back has the same ending, which is held too. Here its cell has 28 H, 81 O, 36 Zr, Si and 6 C in all, on 1.33 nm², which makes 0.75 of the added species per nm². Every OH bridges two Zr, whereas half of those on the like face of HfO₂ are terminal, so the two differ in their sites as well as their cation.", "definition": "A binding energy is the energy that takes one electron out of that atom's core shell, with the other electrons relaxed and the nuclei held, as in the main line of an X-ray photoelectron spectrum (XPS). It counts from the clean face's vacuum level, with the substrate's own lines held where they are on the clean face, as spectra are aligned in practice. A measured spectrum counts from the sample's Fermi level, and so lies several eV lower, so it's the distances between the lines here, the substrate's included, that compare with one. A shift is this line less the other, so that a positive one is a higher binding energy. Its initial-state part is the change in the depth of the shell's Kohn–Sham level without a hole, and its final-state part is the rest, which is negative where the hole is better screened. Satellites, multiplets and vibrations are left out.", "method": "Plane-wave PAW DFT in VASP 6.6.1, in r²SCAN, HSE06 and PBEsol, all on that one structure, with a cutoff of 450 eV, real-space projectors, Gaussian smearing of 0.05 eV, the Γ point, and the Coulomb kernel cut off across the vacuum. The PAW files are H, O, Zr_sv, Si_GW and C. Each energy is the difference of two self-consistent total energies, with and without the hole (ΔSCF). The hole is spherical and has no spin, and the rest of the core is frozen. The runs have no spin. The electron leaves the slab. Our own classical correction turns the thin slab, with a hole in every cell, into a thick solid with one hole. It treats the hole as a charge in a layered dielectric (after Komsa and Pasquarello, Phys. Rev. Lett. 110, 095505, 2013), whose permittivity is the slab's own answer to a field in r²SCAN. With a hole the bands' fillings are held, with few or no empty bands, so VASP's warnings of too few bands and of their order are expected. The energy is minimised until a step gains under 3 meV, or for at most 16 steps (twice, if those still gain over 30), in PBEsol from the ground state's orbitals, and then in each other functional from the last one's. That aims at the state which grows out of the ground state, though where the hole pulls an empty level down, electrons can drift into it. Charges are Bader's, from critic2, and count the hole's own. They're only a rough guide to a shift, since a hole makes its atom's basin swell, and the border between two atoms of one element moves easily. So a species' gain of Bader electrons overstates what the hole draws from the slab, most of all where its atom is bonded to the surface. A bond here is a distance within about 0.4 Å of the sum of two covalent radii.", "scale": "The calculation gives only differences, so each functional is made to match one measured line of each element, which no shift depends on: Si 2p3/2 at 107.1 eV in SiH4 gas (our estimate from the 107.3 eV that Ozaki et al., 2016 give for Si 2p, which we take for the doublet's centre); O 1s at 539.9 eV in H2O gas (as given by Ozaki et al., 2016); C 1s at 290.84 eV in CH4 gas (as given by Wang and Chong, 2025); Zr 3d5/2 at 178.8 eV from the Fermi level in zirconium (as given by the X-Ray Data Booklet), with HSE06 made to match r²SCAN on ZrCl4 gas instead. ", "known_errors": "Our lab check was on OH, water and small molecules on oxides, half of them on TiO₂. r²SCAN missed 14 measured shifts between two lines of one element in one sample by 0.30 eV on average, or 11% of their mean size (HSE06 by 0.31 eV and PBEsol by 0.29 eV), and by 1.1 at most, and had the right sign in 14 of the 14 of 0.2 eV or more. It missed 4 distances between lines of unlike elements by 0.34 eV on average, or 0.16% (HSE06 by 0.26 eV and PBEsol by 0.53 eV), and by 0.5 at most. That met our own marks. It had no case like this one, with such a species on this sort of substrate, so these values' errors may be larger. A transition metal's own line in a compound is less sure: r²SCAN missed 6 measured shifts of Ti, Cr, Fe and Co between gases by 0.45 eV on average, or 18% (HSE06 by 0.30 eV). The scale of Zr is set in a metallic crystal, and carries over to other materials less well. On such scales r²SCAN's binding energies of gases were off from measurements by -0.1 to +0.1 eV for Sn, -1.2 to -0.3 eV for Ti, -1.1 to -0.3 eV for Cr, +0.3 to +0.4 eV for Fe and +0.2 to +0.9 eV for Co (at most 0.3%), and no other element was tested. A distance between such a line and another element's has that error too, and shifts between like compounds should be surer. On the molecules by which we chose the PAW files, r²SCAN's shifts differed on average from those of all-electron PySCF, whose whole core relaxes, by 0.18 eV for Si (7%; 6 molecules; 0.11 eV in the final-state part alone), 0.03 eV for O (2%; 8 molecules; 0.05 eV in the final-state part alone), 0.05 eV for C (1%; 10 molecules; 0.03 eV in the final-state part alone) and 0.05 eV for Zr (2%; 4 molecules; 0.05 eV in the final-state part alone). In tests on a few insulators and semiconductors, a line moved by 0.03 eV on average and 0.16 at most with the holes twice as far apart, at the same coverage (21 holes, in PBEsol); by 0.03 eV on average and 0.10 at most with a thicker slab (9 holes, in PBEsol); by 0.01 eV on average and 0.08 at most with a finer k-mesh (15 holes, in PBEsol); by 0.03 eV on average and 0.13 at most with a cutoff of 600 eV and exact projectors (9 holes, in r²SCAN). Between our thin slabs of one compound, the distance of the substrate's own lines from each other varies by up to about 0.4 eV (0.7 in SrTiO₃). No shift of a surface species from a free molecule was checked against measurements, and such a one also has the error of the face's vacuum level. The lines are for this coverage, and include the field of the species in the other cells. In three PBEsol tests outside metals, a quarter of the coverage moved a line by 0.14 to 0.37 eV, or 14 to 27% of the species' change to the vacuum level. A line also depends on its structure: bonds 0.02 Å shorter moved one molecule's Hf 4f by 0.22 eV.", "not_calculated": "The lines of 1 further sort of atom in or beside the species.", "substrate": {"about": "Its own lines are of a hole on one atom near the clean slab's middle, which is only 5 Å under its outermost atoms, moved by their initial-state shifts to the mean of that element's atoms there.", "binding_energy_eV": {"Zr 3d5/2": {"r²SCAN": 186.1, "HSE06": 186.12, "PBEsol": 185.78}, "O 1s": {"r²SCAN": 534.66, "HSE06": 534.63, "PBEsol": 534.83}}, "standard_deviation_of_those_atoms'_levels_in_r²SCAN_eV": {"Zr": 0.05, "O": 0.22}, "electronic_permittivity_in_the_slab's_middle_in_r²SCAN": 4.9, "change_of_the_vacuum_level_from_the_clean_face's_in_r²SCAN_eV": -0.71}, "lines": [{"line": "Si 2p3/2", "atom": "Si1", "which_is": "Si in Si(nPr)(OMe)3, bonded to 3 O and C, and to O of the surface", "atoms_like_it_with_itself": 1, "bond_lengths_ang": {"O": [1.71, 1.76, 1.83], "C": [1.9], "surface O": [1.73]}, "height_over_the_clean_face's_outermost_heavy_atom_ang": 0.9, "binding_energy_eV": {"r²SCAN": 107.26, "HSE06": 107.35, "PBEsol": 107.07}, "shifts": [{"from": "free Si(nPr)(OMe)3's Si bonded to 3 O and C", "eV": {"r²SCAN": 0.13, "HSE06": 0.18, "PBEsol": 0.04}, "initial-state_part_in_r²SCAN_eV": 1.59, "final-state_part_in_r²SCAN_eV": -1.46}], "in_r²SCAN": {"bader_charge_without_and_with_the_hole_e": [3.1, 2.85], "species'_gain_of_bader_electrons_with_the_hole": 0.29, "correction_for_the_hole's_images_already_included_eV": 2.69}}, {"line": "O 1s", "atom": "O2", "which_is": "O in Si(nPr)(OMe)3, bonded to C and Si, and to Zr of the surface", "atoms_like_it_with_itself": 3, "bond_lengths_ang": {"C": [1.43], "Si": [1.71], "surface Zr": [2.57]}, "hydrogen_bonds": ["accepted from O, 2.25 Å from the H"], "height_over_the_clean_face's_outermost_heavy_atom_ang": 0.7, "binding_energy_eV": {"r²SCAN": 537.43, "HSE06": 537.42, "PBEsol": 537.48}, "shifts": [{"from": "the substrate's own line", "eV": {"r²SCAN": 2.77, "HSE06": 2.79, "PBEsol": 2.65}, "initial-state_part_in_r²SCAN_eV": 1.6, "final-state_part_in_r²SCAN_eV": 1.17}, {"from": "free Si(nPr)(OMe)3's O bonded to C and Si", "eV": {"r²SCAN": -0.36, "HSE06": -0.33, "PBEsol": -0.4}, "initial-state_part_in_r²SCAN_eV": 1.21, "final-state_part_in_r²SCAN_eV": -1.57}], "in_r²SCAN": {"bader_charge_without_and_with_the_hole_e": [-1.38, -0.81], "species'_gain_of_bader_electrons_with_the_hole": 0.15, "range_of_the_like_atoms'_initial-state_shifts_from_this_one_eV": [-0.14, 0.07], "correction_for_the_hole's_images_already_included_eV": 2.65}}, {"line": "C 1s", "atom": "C3", "which_is": "C in Si(nPr)(OMe)3, bonded to 3 H and O", "atoms_like_it_with_itself": 3, "bond_lengths_ang": {"H": [1.09, 1.09, 1.09], "O": [1.43]}, "height_over_the_clean_face's_outermost_heavy_atom_ang": 1.7, "binding_energy_eV": {"r²SCAN": 291.7, "HSE06": 291.75, "PBEsol": 291.58}, "shifts": [{"from": "free Si(nPr)(OMe)3's C bonded to 3 H and O (the mean of 3 such atoms, at 292.16 eV in r²SCAN, which lie from 292.09 to 292.29)", "eV": {"r²SCAN": -0.47, "HSE06": -0.44, "PBEsol": -0.52}, "initial-state_part_in_r²SCAN_eV": 0.81, "final-state_part_in_r²SCAN_eV": -1.28}], "in_r²SCAN": {"bader_charge_without_and_with_the_hole_e": [0.5, -0.57], "species'_gain_of_bader_electrons_with_the_hole": 0.13, "range_of_the_like_atoms'_initial-state_shifts_from_this_one_eV": [-0.31, 0.04], "correction_for_the_hole's_images_already_included_eV": 2.73}}, {"line": "C 1s", "atom": "C4", "which_is": "C in Si(nPr)(OMe)3, bonded to 2 H, C and Si", "atoms_like_it_with_itself": 1, "bond_lengths_ang": {"H": [1.09, 1.09], "C": [1.54], "Si": [1.9]}, "height_over_the_clean_face's_outermost_heavy_atom_ang": 2.8, "binding_energy_eV": {"r²SCAN": 289.18, "HSE06": 289.26, "PBEsol": 289.27}, "shifts": [{"from": "free Si(nPr)(OMe)3's C bonded to 2 H, C and Si", "eV": {"r²SCAN": -0.6, "HSE06": -0.57, "PBEsol": -0.63}, "initial-state_part_in_r²SCAN_eV": 0.49, "final-state_part_in_r²SCAN_eV": -1.09}], "in_r²SCAN": {"bader_charge_without_and_with_the_hole_e": [-0.64, -1.33], "species'_gain_of_bader_electrons_with_the_hole": 0.14, "correction_for_the_hole's_images_already_included_eV": 2.91}}, {"line": "C 1s", "atom": "C5", "which_is": "C in Si(nPr)(OMe)3, bonded to 2 H and 2 C", "atoms_like_it_with_itself": 1, "bond_lengths_ang": {"H": [1.09, 1.09], "C": [1.52, 1.54]}, "height_over_the_clean_face's_outermost_heavy_atom_ang": 3.1, "binding_energy_eV": {"r²SCAN": 290.18, "HSE06": 290.24, "PBEsol": 290.22}, "shifts": [{"from": "free Si(nPr)(OMe)3's C bonded to 2 H and 2 C", "eV": {"r²SCAN": -0.39, "HSE06": -0.36, "PBEsol": -0.41}, "initial-state_part_in_r²SCAN_eV": 0.6, "final-state_part_in_r²SCAN_eV": -0.99}], "in_r²SCAN": {"bader_charge_without_and_with_the_hole_e": [0.07, -1.06], "species'_gain_of_bader_electrons_with_the_hole": 0.11, "correction_for_the_hole's_images_already_included_eV": 2.99}}, {"line": "C 1s", "atom": "C6", "which_is": "C in Si(nPr)(OMe)3, bonded to 3 H and C", "atoms_like_it_with_itself": 1, "bond_lengths_ang": {"H": [1.09, 1.09, 1.09], "C": [1.52]}, "height_over_the_clean_face's_outermost_heavy_atom_ang": 4.6, "binding_energy_eV": {"r²SCAN": 290.31, "HSE06": 290.36, "PBEsol": 290.31}, "shifts": [{"from": "free Si(nPr)(OMe)3's C bonded to 3 H and C", "eV": {"r²SCAN": -0.11, "HSE06": -0.07, "PBEsol": -0.15}, "initial-state_part_in_r²SCAN_eV": 0.67, "final-state_part_in_r²SCAN_eV": -0.78}], "in_r²SCAN": {"bader_charge_without_and_with_the_hole_e": [0.02, -1.09], "species'_gain_of_bader_electrons_with_the_hole": 0.1, "correction_for_the_hole's_images_already_included_eV": 3.19}}, {"line": "Zr 3d5/2", "atom": "Zr7", "which_is": "surface Zr bonded to 7 O, and to O of the species", "atoms_like_it_with_itself": 1, "bond_lengths_ang": {"O": "2.01 to 2.43", "species O": [2.57]}, "height_over_the_clean_face's_outermost_heavy_atom_ang": -1.7, "binding_energy_eV": {"r²SCAN": 186.43, "HSE06": 186.47, "PBEsol": 186.08}, "shifts": [{"from": "the substrate's own line", "eV": {"r²SCAN": 0.32, "HSE06": 0.35, "PBEsol": 0.3}, "initial-state_part_in_r²SCAN_eV": 0.29, "final-state_part_in_r²SCAN_eV": 0.03}], "in_r²SCAN": {"bader_charge_without_and_with_the_hole_e": [2.65, 2.69], "correction_for_the_hole's_images_already_included_eV": 2.34}}, {"line": "O 1s", "atom": "O8", "which_is": "surface O bonded to 3 Zr, and to Si of the species", "atoms_like_it_with_itself": 1, "bond_lengths_ang": {"Zr": [2.27, 2.28, 2.43], "species Si": [1.73]}, "height_over_the_clean_face's_outermost_heavy_atom_ang": -0.8, "binding_energy_eV": {"r²SCAN": 535.6, "HSE06": 535.63, "PBEsol": 535.74}, "shifts": [{"from": "the substrate's own line", "eV": {"r²SCAN": 0.94, "HSE06": 1.0, "PBEsol": 0.91}, "initial-state_part_in_r²SCAN_eV": 0.46, "final-state_part_in_r²SCAN_eV": 0.48}], "in_r²SCAN": {"bader_charge_without_and_with_the_hole_e": [-1.47, -0.88], "correction_for_the_hole's_images_already_included_eV": 2.46}}, {"line": "Zr 3d5/2", "atom": "Zr9", "which_is": "surface Zr bonded to 6 O, and to O of the species", "atoms_like_it_with_itself": 2, "bond_lengths_ang": {"O": [2.04, 2.07, 2.1, 2.15, 2.24, 2.28], "species O": [2.26]}, "height_over_the_clean_face's_outermost_heavy_atom_ang": -1.6, "binding_energy_eV": {"r²SCAN": 186.16, "HSE06": 186.19, "PBEsol": 185.84}, "shifts": [{"from": "the substrate's own line", "eV": {"r²SCAN": 0.05, "HSE06": 0.07, "PBEsol": 0.05}, "initial-state_part_in_r²SCAN_eV": -0.04, "final-state_part_in_r²SCAN_eV": 0.09}], "in_r²SCAN": {"bader_charge_without_and_with_the_hole_e": [2.66, 2.72], "range_of_the_like_atoms'_initial-state_shifts_from_this_one_eV": [0.0, 0.28], "correction_for_the_hole's_images_already_included_eV": 2.35}}, {"line": "Zr 3d5/2", "atom": "Zr10", "which_is": "surface Zr bonded to 8 O", "atoms_like_it_with_itself": 1, "bond_lengths_ang": {"O": "2.08 to 2.31"}, "height_over_the_clean_face's_outermost_heavy_atom_ang": -1.9, "binding_energy_eV": {"r²SCAN": 186.31, "HSE06": 186.33, "PBEsol": 185.97}, "shifts": [{"from": "the substrate's own line", "eV": {"r²SCAN": 0.21, "HSE06": 0.2, "PBEsol": 0.19}, "initial-state_part_in_r²SCAN_eV": 0.17, "final-state_part_in_r²SCAN_eV": 0.04}], "in_r²SCAN": {"bader_charge_without_and_with_the_hole_e": [2.67, 2.71], "correction_for_the_hole's_images_already_included_eV": 2.32}}], "agreement_of_the_functionals": {"shifts_whose_sign_they_agree_on": 8, "shifts_whose_sign_they_disagree_on": 0, "other_shifts_within_0.1_eV_of_zero_in_one_or_more": 3, "their_mean_span": "0.07 eV, or 12% of the shifts' mean size"}, "clean_face's_top_atoms'_binding_energies_in_r²SCAN_eV": ["O bonded to H and 2 Zr, 0.0 Å deep: 535.68", "O bonded to H and 2 Zr, 0.3 Å deep: 536.22", "Zr bonded to 7 O, 1.2 Å deep: 186.55", "O bonded to 3 Zr, 1.2 Å deep: 534.07", "Zr bonded to 6 O, 1.7 Å deep: 185.88", "O bonded to 4 Zr, 2.6 Å deep: 534.58", "Zr bonded to 7 O, 2.0 Å deep: 186.24", "O bonded to 3 Zr, 1.8 Å deep: 534.34", "O bonded to 3 Zr, 2.8 Å deep: 534.17"], "structure": {"about": "In Å, with z along the outward normal. The atoms with lines are numbered, and the rest of the species and the slab's nearest atoms follow.", "cell_ang": [[11.97, 0.0, 0.0], [-4.981, 11.115, 0.0], [0.0, 0.0, 26.0]], "atoms": ["Si1 0.00 0.00 0.00", "O2 -1.69 -0.19 -0.19", "C3 -2.63 0.08 0.85", "C4 0.31 -0.04 1.88", "C5 1.80 -0.03 2.24", "C6 2.04 -0.07 3.75", "Zr7 -2.06 0.65 -2.59", "O8 0.15 0.16 -1.71", "Zr9 0.56 -1.95 -2.48", "Zr10 -1.90 3.91 -2.80", "H 3.10 -0.07 3.99", "H 1.58 0.79 4.24", "H 1.60 -0.97 4.19", "H 2.28 0.85 1.82", "H 2.31 -0.88 1.77", "H -0.16 -0.94 2.31", "H -0.18 0.80 2.38", "C 0.63 -2.71 0.66", "O 0.68 -1.61 -0.25", "H 1.11 -2.47 1.60", "H 1.17 -3.54 0.19", "H -0.41 -3.01 0.84", "H -2.47 1.06 1.29", "H -3.63 0.06 0.41", "H -2.57 -0.68 1.64", "C 0.47 2.76 0.98", "O 0.40 1.78 -0.06", "H -0.44 2.77 1.57", "H 1.32 2.59 1.64", "H 0.58 3.74 0.50", "H -1.32 2.35 -0.55", "O -3.92 0.06 -2.12", "O 0.48 -2.38 -4.47", "O 2.51 -1.32 -2.75", "O -3.23 2.37 -3.23", "O -0.74 -3.47 -1.86", "O 0.02 3.97 -1.84", "O 1.76 -3.70 -2.13", "O -1.50 -1.36 -3.16", "O -0.65 2.07 -3.46", "O -2.06 2.33 -1.16", "O -3.06 4.83 -1.15", "O -1.57 4.03 -5.01", "O -3.57 5.09 -3.74", "H -3.06 -1.88 -0.78", "Zr 1.11 2.17 -2.19", "O -2.40 0.42 -4.83", "O -0.93 5.93 -3.21", "H -3.20 4.06 -0.59", "H 3.35 1.57 -0.64", "O 2.81 1.04 -1.22", "H 4.02 -1.32 -0.56", "H -2.18 -5.04 -0.53", "O 2.09 1.31 -3.75"]}, "run_times": ["the ground state of a slab in VASP, in PBEsol and then r²SCAN and then HSE06, with its answer to a field (152 atoms): 3,503 s on 16 vCPUs (Intel Xeon).", "a core hole of a slab in VASP, in PBEsol and then r²SCAN and then HSE06, 10 runs (152 atoms): 1,962 to 3,450 s each on 16 vCPUs (AMD EPYC, Intel Xeon)."]}